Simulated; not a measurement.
{"title": "The resistivity that dilute Nb adds to MoSi2", "method": "Plane-wave PAW DFT in our DFT code, at 570 eV with a Fermi–Dirac smearing of 0.1 eV. In a small cell of 81 sites, r²SCAN relaxed each defect from one or more shaken starts with no symmetry, and the lowest end was searched for lower electronic and magnetic states in each functional but LAK, which is run without spin, and only where r²SCAN finds no moment. A moment that gains under 0.01 eV is dropped. That form, and up to two within 0.2 eV of it, were then relaxed with their symmetry held in a large cell of 225 sites at the crystal's own lattice, which chose between them. The resistivity is that of a lone defect in the infinite metal, to all orders in the large cell's self-consistent potential (on 4×4×4 k-points), and is averaged over its equivalent sites and orientations. One at.% is one defect for each 100 of the crystal's atoms. PBEsol, RPBE and LAK take the same structure, scaled to their own volume of the crystal. It's the cold, dilute limit, with no phonons, clusters or Kondo effect, and with no spin–orbit coupling unless that is named.", "our tests": "In our r²SCAN tests on about ten symmetric defects in six good metals, a denser mesh or a smearing of 0.04 eV changed the resistivity by at most 2%, and a cell of half the size by at most 4% (or 5% for one very weak scatterer). On 28 impurities' places, about twice as many fresh starts of the same kinds found nothing lower by more than about 0.01 eV, but other kinds of start often did. The functionals' spread is no bound on the error. Where H, B, C, N, O, F, P, S, Cl or Ar stands for a host atom, it was also searched from farther off that site. That found a lower form or pair at about one site in five, as their records say. Other guests had that search only in a few roomy hosts. About 600 of the searched sites also had a wider search in VASP, which led to a still lower form or pair at about 4% of them, so some of the rest probably have one too.", "lab check": "This method passed its lab check on elemental metals. The main method differed from the measured residual resistivities of 67 solutes and vacancies, in 12 elemental metals, by 30% on average, where our limit for passing is 35%. The 6 vacancies were off by a factor of 1.6 on average (5 too high), and the 12 solutes in cobalt by a factor of 1.6 on average (11 too low). The worst was a magnetic solute, too low by a factor of 4.9 in r²SCAN, but within a quarter in three other functionals. The main method differed from 6 less certain values, among them Ru's only two, by a factor of 2.3 on average. We found no measurement for Rh, Ir or a compound.", "host": {"formula": "MoSi2", "structure": "C11b", "space group": "I4/mmm (139)", "a, b and c in r²SCAN, Å": [3.202, 3.202, 7.819]}, "defects": [{"defect": "Nb on the Mo site", "the added resistivity in the dilute limit, in µΩ·cm per at.%, as a mean over directions": {"r²SCAN": 24.0, "PBEsol": 20.0, "RPBE": 21.6, "LAK": 28.9}, "the methods' range, as % of their mean": 38, "that resistivity along each axis, in r²SCAN": {"a": 31.0, "c": 9.93}, "that resistivity from the small cell, in r²SCAN": {"relaxed": 31.9, "with the host's atoms left on their sites": 29.6}, "the relaxed defect, in r²SCAN": {"nearest atoms' distances from it, Å (and those of their sites in the perfect crystal)": ["8 Si at 2.62 (2.60)", "2 Si at 2.62 (2.62)", "4 Mo at 3.22 (3.20)"], "largest move of a host atom, Å": 0.02, "swelling of the crystal at a fixed number of sites, Å³, from the stress": 3.5, "Bader charge, e": 0.75, "host atoms' median Bader charges, e": {"Mo": 0.15, "Si": -0.08}}, "search": {"starts": 1}, "doubts": ["Some of these results are doubtful; see the notes after them."], "notes_on_the_results": {"doubts": ["Defects add very much in this crystal, as they do in semimetals. The value is only the slope at vanishing concentration, with the pure, cold crystal's Fermi level. A whole at.% would shift and blur the bands, and may add far less, as it may at room temperature.", "The small cell's value is 33% higher, so the large one's may not have converged.", "In r²SCAN, PBEsol, RPBE and LAK the program warns that the defect's disturbance fills the supercell."]}}, {"defect": "Nb on the Si site", "the added resistivity in the dilute limit, in µΩ·cm per at.%, as a mean over directions": {"r²SCAN": 32.8, "PBEsol": 30.0, "RPBE": 30.5, "LAK": 36.9}, "the methods' range, as % of their mean": 21, "that resistivity along each axis, in r²SCAN": {"a": 36.1, "c": 26.2}, "that resistivity from the small cell, in r²SCAN": {"relaxed": 39.3, "with the host's atoms left on their sites": 50.2}, "the relaxed defect, in r²SCAN": {"nearest atoms' distances from it, Å (and those of their sites in the perfect crystal)": ["1 Mo at 2.64 (2.60)", "4 Mo at 2.66 (2.62)", "1 Si at 2.66 (2.60)", "4 Si at 2.70 (2.62)", "4 Si at 3.18 (3.20)"], "largest move of a host atom, Å": 0.08, "swelling of the crystal at a fixed number of sites, Å³, from the stress": 9.1, "Bader charge, e": 1.01, "host atoms' median Bader charges, e": {"Mo": 0.15, "Si": -0.08}}, "search": {"starts": 1}, "doubts": ["Some of these results are doubtful; see the notes after them."], "notes_on_the_results": {"doubts": ["Defects add very much in this crystal, as they do in semimetals. The value is only the slope at vanishing concentration, with the pure, cold crystal's Fermi level. A whole at.% would shift and blur the bands, and may add far less, as it may at room temperature.", "The small cell's value is 20% higher, so the large one's may not have converged.", "In r²SCAN, PBEsol, RPBE and LAK the program warns that the defect's disturbance fills the supercell."]}}], "where it sits": {"about": "Each place's energy over the lowest one's, in eV, with any host atom that it replaces returned to the crystal. Vibrations are left out, and this doesn't say how much dissolves. The energies depend on the host's chemical potentials, and are given at the two outer bounds, where one of its own point defects costs nothing. A compound that forms a second phase first can stop an eV or more short of either. A functional is left out if those defects lack it, or if in it they would form by themselves. A place that is lowest at both bounds is lowest at any composition, and otherwise these don't settle it.", "at the bound that is rich in Mo": {"on the Mo site": {"r²SCAN": 1.27, "PBEsol": 1.2, "RPBE": 1.11}, "on the Si site": {"r²SCAN": 0.0, "PBEsol": 0.0, "RPBE": 0.0}}, "at the bound that is rich in Si": {"on the Mo site": {"r²SCAN": 0.0, "PBEsol": 0.0, "RPBE": 0.0}, "on the Si site": {"r²SCAN": 7.59, "PBEsol": 7.43, "RPBE": 6.92}}, "halfway between those": {"on the Mo site": {"r²SCAN": 0.0, "PBEsol": 0.0, "RPBE": 0.0}, "on the Si site": {"r²SCAN": 3.16, "PBEsol": 3.11, "RPBE": 2.9}}}, "series": ["The resistivity of Nb in place of an atom in conductors for wiring (those whose own defects typically add over 60 µΩ·cm per at.%)", "The resistivity of foreign atoms on the Mo site of MoSi2", "The resistivity of foreign atoms on the Si site of MoSi2"], "structures, in r²SCAN": {"crystal": {"primitive vectors, Å": [[0.0, -3.2017, 0.0], [-3.2017, 0.0, 0.0], [1.6009, -1.6009, -3.9094]], "atoms, Å": ["Mo 0 0 0", "Si -1.6009 -1.6009 -1.288", "Si 0 -3.2017 -2.6215"], "supercell, in primitive vectors": [[0, 5, 0], [-5, 0, 0], [-4, 4, 3]]}, "Nb on the Mo site": {"place in the crystal, Å": [0.0, 0.0, 0.0], "nearest atoms, from there": ["Nb 0 0 0", "Si 1.609 1.609 1.294", "Si -1.609 1.609 1.294", "Si 1.609 -1.609 1.294", "Si -1.609 -1.609 1.294", "Si -1.609 1.609 -1.294", "Si 1.609 1.609 -1.294", "Si -1.609 -1.609 -1.294", "Si 1.609 -1.609 -1.294", "Si 0 0 2.624", "Si 0 0 -2.624", "Mo 0 -3.221 0", "Mo 0 3.221 0", "Mo -3.221 0 0", "Mo 3.221 0 0", "Si 0 3.202 2.622", "Si -3.202 0 2.622", "Si 3.202 0 2.622", "Si 0 -3.202 2.622", "Si 0 3.202 -2.622", "Si -3.202 0 -2.622", "Si 3.202 0 -2.622", "Si 0 -3.202 -2.622"]}, "Nb on the Si site": {"place in the crystal, Å": [-1.601, -1.601, -1.288], "nearest atoms, from there": ["Nb 0 0 -0.024", "Si 0 0 2.631", "Mo 1.623 -1.623 1.327", "Mo -1.623 -1.623 1.327", "Mo 1.623 1.623 1.327", "Mo -1.623 1.623 1.327", "Mo 0 0 -2.666", "Si 1.649 1.649 -1.379", "Si -1.649 1.649 -1.379", "Si 1.649 -1.649 -1.379", "Si -1.649 -1.649 -1.379", "Si 0 -3.183 -0.007", "Si 0 3.183 -0.007", "Si -3.183 0 -0.007", "Si 3.183 0 -0.007", "Si 0 3.221 2.599", "Si 3.221 0 2.599", "Si -3.221 0 2.599", "Si 0 -3.221 2.599", "Mo 0 3.218 -2.636", "Mo -3.218 0 -2.636", "Mo 3.218 0 -2.636", "Mo 0 -3.218 -2.636"]}}, "run_times": ["r²SCAN relaxation of the perfect crystal in our DFT code (3 atoms): 12 s on 8 vCPUs (AMD EPYC).", "r²SCAN relaxations from several starts, without symmetry, in our DFT code, 2 runs (81 atoms): 460 to 631 s each on 16 vCPUs (Intel Xeon 6975P-C).", "r²SCAN search for lower electronic states in our DFT code, 2 runs (81 atoms): 412 to 723 s each on 16 vCPUs (AMD EPYC, Intel Xeon).", "PBEsol stresses of the perfect crystal, for its volume, in our DFT code (3 atoms): 15 s on 8 vCPUs (AMD EPYC).", "PBEsol search for lower electronic states in our DFT code, 2 runs (81 atoms): 238 to 322 s each on 16 vCPUs (AMD EPYC, Intel Xeon).", "RPBE stresses of the perfect crystal, for its volume, in our DFT code (3 atoms): 17 s on 8 vCPUs (AMD EPYC).", "RPBE search for lower electronic states in our DFT code, 2 runs (81 atoms): 148 to 278 s each on 16 vCPUs (AMD EPYC, Intel Xeon).", "r²SCAN relaxation in our DFT code, 2 runs (225 atoms): 163 to 169 s each on 16 vCPUs (AMD EPYC, Intel Xeon 6975P-C).", "r²SCAN residual resistivity in our DFT code, 5 runs (81 to 225 atoms): 137 to 359 s each on 16 vCPUs (AMD EPYC, AMD EPYC 9755, Intel Xeon 6975P-C).", "PBEsol residual resistivity in our DFT code, 2 runs (225 atoms): 209 to 571 s each on 16 vCPUs (AMD EPYC 9R45, Intel Xeon 6975P-C).", "RPBE residual resistivity in our DFT code, 2 runs (225 atoms): 526 to 604 s each on 16 vCPUs (Intel Xeon, Intel Xeon Platinum 8488C).", "LAK stresses of the perfect crystal, for its volume, in our DFT code (3 atoms): 19 s on 8 vCPUs (AMD EPYC).", "LAK residual resistivity in our DFT code, 2 runs (225 atoms): 299 to 445 s each on 16 vCPUs (AMD EPYC).", "r²SCAN single point on the perfect supercell in our DFT code, 2 runs (81 to 225 atoms): 13 to 53 s each on 16 vCPUs (AMD EPYC).", "PBEsol single point on the perfect supercell in our DFT code (225 atoms): 41 s on 16 vCPUs (AMD EPYC).", "RPBE single point on the perfect supercell in our DFT code (225 atoms): 43 s on 16 vCPUs (AMD EPYC).", "r²SCAN stresses of the perfect crystal, for its volume, in our DFT code (3 atoms): 15 s on 8 vCPUs (AMD EPYC).", "r²SCAN residual resistivity in our DFT code, in which at least one calculation stopped for want of memory: 321 s on 16 vCPUs (AMD EPYC).", "r²SCAN residual resistivity in our DFT code (225 atoms): 31 s on one H100."]}